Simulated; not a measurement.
{"formula": "K2CdCr2O8·2H2O", "space_group": "P-1", "property": "Seebeck coefficient against doping and temperature", "of": {"carriers": "holes"}, "method": {"name": "Boltzmann equation at a constant relaxation time, on HSE06's bands with spin–orbit coupling, as our own script fitted them to its levels and r²SCAN's", "program": "The DFT code and BoltzTraP2 26.3.1", "known_error": "In our only tests with gaps over 1 eV in r²SCAN, on three oxides and TiCoSb, whose gaps reach 2.2 eV, it fell short of all 14 measured coefficients, typically by a third."}, "notes": ["BoltzTraP2 interpolated the bands from 127 k-points that symmetry leaves distinct, and misses further points near the edges by about 2 meV.", "Each mass is that of one parabolic band with as many holes and the same conductivity or Seebeck coefficient.", "The values without an axis are for grains of all orientations side by side. In so low a symmetry the axes are the conductivity's principal ones, which are found anew at each doping and temperature.", "While one sign of carrier conducts, the coefficient depends on how the relaxation time changes with energy, and not on its length. The second set of values has scattering in proportion to the density of states, which in doped crystals missed measurements by more, nearly always falling short, and sometimes had the wrong sign.", "The highest power factor is sought among the dopings of 10¹⁷ to 10²¹ per cm³ that give the coefficient the carriers' own sign, and leave the Fermi level within 0.5 eV of the gap.", "Doping only moves the Fermi level in the static crystal's bands, which is crude at 10²¹ per cm³. Phonon drag and polarons are left out, and whether the crystal can be so doped or so heated isn't calculated.", "The remaining notes are on the crystal's structure and ground state.", "In a chromate or an alkali metal's vanadate, the gap in r²SCAN can be too wide, as four were by 15 to 23% in our tests."], "values": {"net_doping_per_cm3": [1e+18, 1e+19, 1e+20, 1e+21], "seebeck_coefficient_microvolt_per_K": {"300 K": [630, 432, 240, 82], "600 K": [719, 520, 324, 138], "900 K": [768, 570, 372, 179]}, "seebeck_coefficient_with_scattering_by_density_of_states_microvolt_per_K": {"300 K": [564, 367, 176, 19], "600 K": [655, 457, 260, 76], "900 K": [711, 512, 315, 122]}, "seebeck_coefficient_by_axis_microvolt_per_K": {"best conducting": {"300 K": [638, 440, 249, 97], "600 K": [730, 532, 335, 148], "900 K": [775, 577, 379, 184]}, "second": {"300 K": [623, 425, 232, 75], "600 K": [711, 513, 316, 131], "900 K": [764, 565, 368, 176]}, "third": {"300 K": [622, 424, 230, 51], "600 K": [698, 499, 302, 112], "900 K": [754, 555, 358, 168]}}, "conductivity_over_relaxation_time_1e18_per_ohm_m_s": {"300 K": [0.0085, 0.084, 0.81, 5.9], "600 K": [0.0054, 0.054, 0.53, 4.2], "900 K": [0.0035, 0.035, 0.34, 2.9]}, "conductivity_over_relaxation_time_by_axis_1e18_per_ohm_m_s": {"best conducting": {"300 K": [0.012, 0.12, 1.2, 9.4], "600 K": [0.0084, 0.084, 0.82, 6.9], "900 K": [0.0057, 0.057, 0.56, 4.9]}, "second": {"300 K": [0.0084, 0.084, 0.8, 5.5], "600 K": [0.005, 0.05, 0.49, 3.7], "900 K": [0.0032, 0.031, 0.31, 2.6]}, "third": {"300 K": [0.0049, 0.049, 0.47, 2.9], "600 K": [0.0028, 0.028, 0.27, 1.9], "900 K": [0.0017, 0.016, 0.16, 1.3]}}, "fermi_level_below_the_valence_band_top_eV": {"300 K": [-0.13, -0.07, 0.0, 0.09], "600 K": [-0.32, -0.2, -0.08, 0.06], "900 K": [-0.55, -0.37, -0.19, 0.0]}, "conductivity_mass_in_electron_masses": {"300 K": [3.3, 3.3, 3.5, 4.8], "600 K": [5.2, 5.2, 5.4, 6.8], "900 K": [8.0, 8.1, 8.2, 9.7]}, "seebeck_mass_in_electron_masses": {"300 K": [2.9, 2.9, 2.9, 2.9], "600 K": [2.9, 2.9, 2.9, 2.7], "900 K": [2.8, 2.8, 2.8, 2.7]}, "highest_power_factor_over_relaxation_time_1e10_W_per_m_K2_s": {"300 K": 5.6, "600 K": 8.6, "900 K": 9.4}, "doping_at_that_power_factor_per_cm3": {"300 K": 3e+20, "600 K": 6e+20, "900 K": 9e+20}, "seebeck_coefficient_at_that_power_factor_microvolt_per_K": {"300 K": 159, "600 K": 182, "900 K": 192}, "gap_of_these_bands_eV": 4.14}, "structure": {"cell": {"a": 5.906, "b": 6.417, "c": 7.573, "alpha": 109.42, "beta": 96.54, "gamma": 109.66}, "sites": [["K", "2i", 0.3532, 0.7043, 0.241], ["Cd", "1a", 0, 0, 0], ["Cr", "2i", 0.3234, 0.6531, 0.7595], ["O", "2i", 0.0681, 0.9727, 0.2895], ["O", "2i", 0.1101, 0.6805, 0.8799], ["O", "2i", 0.2395, 0.366, 0.6202], ["O", "2i", 0.355, 0.8118, 0.6314], ["O", "2i", 0.4103, 0.26, 0.0829], ["H", "2i", 0.0621, 0.1474, 0.6832], ["H", "2i", 0.1254, 0.1276, 0.4016]], "relaxed_in": "r²SCAN", "starting_structure": "a calculated one from the Open Quantum Materials Database"}, "ground_state": {"method": "r²SCAN", "program": "dft", "energy_above_hull_meV_per_atom": 0, "magnetic_order": "none"}, "notes_on_the_results": {"notes": ["The bands are r²SCAN's, corrected by a fit to HSE06's own levels at 40 k-points. Near the edges the fit misses a point that is left out of it by about 3 meV, on average.", "The bands have a gap of 4.14 eV, against a gap of 3.00 eV in r²SCAN with spin–orbit coupling.", "Within 0.3 eV of their top, the valence bands have maxima at the zone-boundary point k = (0, 0.5, −0.5) (one valley), at the zone-boundary point k = (0.5, −0.5, 0) (one valley, 0.29 eV lower) and at the zone-boundary point k = (0, 0.5, 0) (one valley, 0.29 eV lower). Here k is in the reciprocal axes of the conventional cell. Valleys with a barrier of under 15 meV between them count as one."]}, "run_times": {"this_property": ["r²SCAN+SOC single point with band energies, 4 runs (19 atoms, 48 k-points): from 16 s (bands at 10 k-points) to 30 s (bands at 86 k-points) on 16 vCPUs (AMD EPYC), summing to 94 s.", "Gaussian-process model of a hybrid's correction to the bands, 3 runs: 1 to 2 s each on 4 vCPUs (AMD EPYC), summing to 4 s.", "HSE06+SOC single point with band energies, 2 runs (19 atoms, 18 k-points, light settings): 79 s (bands at 12 k-points) and 83 s (bands at 18 k-points) on 16 vCPUs (AMD EPYC).", "BoltzTraP2, band interpolation and Boltzmann transport (19 atoms, 11 bands, 127 irreducible k-points): 5 s on 4 vCPUs (AMD EPYC).", "BoltzTraP2, band interpolation and search for valleys (19 atoms, 11 bands, 127 irreducible k-points): 2 s on 4 vCPUs (AMD EPYC).", "Together these used 69 vCPU-minutes."]}}